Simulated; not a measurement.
{"material": "amorphous SiO₂/largely crystalline HfO₂ with an oxide layer of 50% Dy and 50% Hg", "family": "dipole layers between amorphous silica and largely crystalline hafnia", "design": {"dopant": "Hg", "codopant": "Dy", "share": 50}, "added_cations_1e14_per_cm2": {"Dy": 3.63, "Hg": 3.63}, "method": "Learned potentials made this structure. NEP89 quenched the two films, and PET-MAD relaxed them, and then, with every mass set to 25 u, melted the middle of the stack at 5000 K, held it at 3200 K for 4.5 ps, cooled it to 1400 K in 9 ps and then to 100 K, and relaxed it. r²SCAN in our DFT code at 500 eV (PAW, Γ point, dipole correction) then relaxed it for up to 12 steps, towards 0.12 eV/Å. Atoms tagged 0 stayed where the potentials put them, and those tagged 2 moved as one body. The undoped stacks' and crystalline oxides' values were calculated beforehand in our DFT code, with the same PAW files. A threshold shift is the vacuum step of a blank, which is the same stack with a layer of HfO₂, less this stack's. The learned potential is poor for open 4f shells, so it melted Y in place of Dy, and only the DFT relaxation tells the two apart. There Dy is trivalent, with its 4f electrons held in the core, so their levels are left out of the gap.", "check_against_measurements": "This method missed its check: for six elements, differences between mean shifts were 0.32 V off, where 0.25 was allowed and predicting no change gives 0.44. That supports a large change's direction, and not its size. The other quantities are unchecked. Measured with Dy alone, in other stacks: about −0.25 V from a 1 nm cap, of which an unknown share reached the interface (Van Elshocht et al., Journal of Vacuum Science and Technology B 27, 209, 2009). No measured shift was compared for Hg.", "limits": "There is no silicon channel, gate metal or fixed charge, and the layer was put at the interface by hand. The potentials have no explicit long-range electrostatics. PET-MAD's energies favour large dipoles more than r²SCAN's do, so it probably exaggerates differences between layers. The slab's free faces can set its gap. The melt's height is fixed by an assumed volume for each oxide, which the added thickness mostly repeats.", "note": "This is one small glass. Its step scatters from glass to glass by 0.6 to 1.2 V, depending on the layer, so only the mean of many is a prediction. A state's shares are as our DFT code divides it among the atoms, and another division would give other shares.", "caution": "Some of these results are doubtful; see the notes after them.", "zero_of_the_shifts": "The blank only adds HfO₂ to HfO₂, which should shift nothing, yet its vacuum step lies 0.26 ± 0.05 V from that of the stack with no layer, for an unknown cause. So the zero of these shifts is unsure by about that much, and those from the blank were mostly more negative than the measured ones.", "left_out_of_the_mean_because": "the gap was under 0.2 eV", "r2SCAN": {"vacuum_step_hafnia_less_silica_eV": -1.407, "slab_gap_eV": 0.006, "highest_filled_state_shares": {"O": 0.88, "Si": 0.0, "Hf": 0.04, "Hg": 0.08, "Dy": 0.01}, "lowest_empty_state_shares": {"O": 0.79, "Si": 0.01, "Hf": 0.03, "Hg": 0.17, "Dy": 0.0}, "threshold_shift_V": -0.597, "largest_force_left_eV_per_angstrom": 0.073, "dopants": {"Dy": {"effective_coordination_number": 5.68, "oxygen_bond_angstrom": 2.269, "share_of_its_oxygens_on_Si": 0.45, "share_of_its_oxygens_on_Hf": 0.65}, "Hg": {"effective_coordination_number": 2.34, "oxygen_bond_angstrom": 2.209, "share_of_its_oxygens_on_Si": 0.55, "share_of_its_oxygens_on_Hf": 0.45}}, "Si_O_Si_bridges": 42, "oxygens_on_one_Si": 12, "O_O_bonds": 0}, "structure_from_the_learned_potentials": {"cell_angstrom": [10.5, 10.5, 30.0], "elements": "O O Si O Si Si Si O O O O Si O O O O O O O Si O Si O Si O Si Si O O Si O Si O O O O O Si O O Si O Si Si O O Si O O O O Si Si O O O Si O Si O O O O O O O O Si O Si Si O Hf O O Hf O Hf O O Hf O Hf O O O O O Hf Hf O O Hf O O O O Hf O O Hf O O O O O O O Hf Hf O O O O Hf O Hf O Hf Hf O O Hf Hf Hf O O Hf O O Hf O Hf O O O O Hf O Hf O O O O Hg Dy O O O O O O Dy O O O O Hg Dy Hg Dy Hg", "tags": "011100011011011010010101011011011011110001000101111110110001100010011101221111111222212112211211212112111122122121222221122211212222211122112121111111111111111111", "positions_angstrom": [[1.367, 3.552, 9.39], [1.383, 5.166, 11.532], [6.77, 5.072, 9.913], [7.876, 6.459, 13.112], [2.68, 0.043, 7.595], [1.785, 3.06, 7.893], [7.221, 2.867, 6.278], [4.825, 6.655, 20.811], [9.246, 10.488, 11.122], [1.906, 1.447, 7.826], [7.957, 8.25, 11.252], [4.219, 8.072, 12.569], [5.672, 4.278, 8.982], [10.058, 9.862, 19.36], [5.696, 4.758, 13.2], [3.459, 10.0, 8.941], [4.079, 2.364, 15.02], [0.466, 3.497, 6.968], [2.461, 7.602, 8.92], [2.692, 1.59, 15.304], [6.526, 1.433, 5.877], [3.636, 9.091, 15.433], [8.234, 2.994, 7.631], [7.804, 9.814, 10.862], [9.153, 5.465, 6.901], [7.0, 7.168, 11.99], [4.569, 5.617, 13.971], [6.089, 9.77, 7.111], [6.616, 0.007, 11.712], [5.571, 0.855, 12.582], [8.081, 5.749, 9.219], [0.241, 9.769, 11.22], [5.036, 9.057, 16.284], [5.876, 3.805, 6.491], [9.568, 1.623, 13.855], [0.245, 8.651, 12.383], [6.206, 6.293, 10.848], [1.252, 3.67, 11.023], [10.291, 7.312, 8.214], [7.688, 7.738, 7.689], [4.943, 3.433, 7.802], [8.22, 3.726, 13.282], [8.811, 6.591, 8.022], [9.366, 3.856, 6.748], [3.839, 0.305, 6.447], [3.73, 6.533, 12.826], [5.399, 0.698, 6.843], [2.486, 2.743, 11.605], [10.374, 3.014, 11.687], [5.822, 8.067, 12.686], [3.733, 8.476, 11.089], [5.539, 1.736, 15.272], [6.784, 3.743, 12.532], [5.242, 8.067, 8.901], [7.232, 4.0, 11.004], [1.798, 2.35, 16.409], [3.756, 8.474, 9.472], [8.5, 3.417, 5.359], [6.584, 8.789, 8.278], [4.022, 0.688, 12.141], [3.671, 8.984, 13.79], [1.533, 9.385, 7.298], [3.312, 3.668, 7.592], [7.314, 9.8, 9.327], [5.735, 0.517, 14.179], [0.505, 9.265, 9.691], [5.182, 1.82, 8.034], [9.761, 3.08, 13.204], [5.964, 2.383, 12.455], [2.495, 1.273, 12.267], [1.046, 8.33, 8.477], [1.427, 0.346, 11.505], [8.454, 9.524, 23.107], [4.956, 0.459, 24.634], [8.476, 4.154, 21.007], [8.201, 0.083, 19.342], [6.833, 9.142, 18.834], [3.712, 6.094, 16.633], [8.336, 9.014, 20.982], [1.496, 6.822, 20.868], [10.201, 3.081, 20.469], [10.201, 5.392, 22.825], [1.449, 4.272, 23.111], [3.204, 0.136, 22.822], [3.202, 5.383, 22.816], [6.919, 6.348, 19.332], [10.204, 0.141, 22.814], [10.201, 4.292, 18.797], [5.044, 5.22, 19.282], [6.704, 6.859, 24.207], [1.452, 0.458, 24.635], [4.858, 9.226, 20.747], [7.292, 2.687, 17.194], [1.449, 2.9, 24.585], [0.78, 1.953, 19.092], [6.337, 1.222, 19.499], [4.949, 2.901, 24.589], [8.565, 5.566, 18.342], [3.201, 2.857, 22.629], [8.503, 4.18, 16.705], [6.911, 2.809, 20.571], [8.451, 5.711, 24.641], [6.699, 2.83, 15.242], [6.964, 3.848, 18.833], [8.451, 1.154, 17.626], [1.579, 9.47, 21.009], [10.202, 8.114, 22.628], [6.703, 8.113, 22.624], [6.471, 7.971, 20.495], [10.203, 6.862, 24.213], [4.953, 5.71, 24.63], [9.853, 6.983, 19.035], [10.204, 2.865, 22.627], [8.79, 6.733, 16.758], [3.204, 6.856, 24.204], [3.203, 8.109, 22.62], [10.204, 1.608, 24.209], [6.705, 0.14, 22.817], [6.704, 1.606, 24.212], [1.306, 10.466, 18.62], [8.666, 1.602, 20.601], [8.454, 0.458, 24.635], [1.453, 9.523, 23.106], [3.203, 1.606, 24.213], [0.017, 8.148, 20.498], [0.074, 6.897, 14.811], [8.452, 8.153, 24.58], [3.084, 7.805, 20.386], [4.952, 8.151, 24.578], [8.455, 2.9, 24.582], [4.952, 4.268, 23.11], [6.704, 5.388, 22.819], [8.453, 4.275, 23.112], [5.161, 6.564, 15.12], [0.486, 9.876, 16.831], [1.386, 3.859, 21.079], [1.455, 8.152, 24.579], [4.954, 9.522, 23.106], [5.165, 3.881, 20.907], [1.531, 3.713, 17.948], [1.455, 5.71, 24.636], [3.186, 0.649, 19.038], [6.698, 2.861, 22.631], [3.205, 3.991, 18.89], [9.194, 8.671, 13.878], [1.487, 5.862, 13.54], [2.023, 1.387, 13.834], [3.864, 6.839, 18.554], [1.799, 8.487, 18.737], [5.113, 4.9, 17.292], [2.692, 7.884, 15.957], [3.028, 0.068, 15.845], [5.037, 10.302, 18.334], [0.031, 4.234, 14.059], [5.667, 1.271, 16.823], [3.248, 5.0, 14.707], [1.725, 5.49, 17.004], [3.161, 2.256, 20.498], [8.795, 5.513, 14.913], [6.984, 8.803, 15.297], [0.518, 7.519, 16.977], [10.172, 0.609, 15.46]]}, "structure_after_r2SCAN": {"cell_angstrom": [10.5, 10.5, 30.0], "elements": "O O Si O Si Si Si O O O O Si O O O O O O O Si O Si O Si O Si Si O O Si O Si O O O O O Si O O Si O Si Si O O Si O O O O Si Si O O O Si O Si O O O O O O O O Si O Si Si O Hf O O Hf O Hf O O Hf O Hf O O O O O Hf Hf O O Hf O O O O Hf O O Hf O O O O O O O Hf Hf O O O O Hf O Hf O Hf Hf O O Hf Hf Hf O O Hf O O Hf O Hf O O O O Hf O Hf O O O O Hg Dy O O O O O O Dy O O O O Hg Dy Hg Dy Hg", "tags": "011100011011011010010101011011011011110001000101111110110001100010011101221111111222212112211211212112111122122121222221122211212222211122112121111111111111111111", "positions_angstrom": [[1.367, 3.552, 9.39], [1.367, 5.075, 11.579], [6.804, 5.01, 9.887], [7.959, 6.331, 13.055], [2.68, 0.043, 7.595], [1.785, 3.06, 7.893], [7.221, 2.867, 6.278], [5.084, 6.314, 20.678], [9.235, 10.432, 11.129], [1.906, 1.447, 7.826], [7.98, 8.15, 11.2], [4.266, 7.908, 12.549], [5.672, 4.278, 8.982], [10.396, 9.55, 19.13], [5.824, 4.601, 13.128], [3.459, 10.0, 8.941], [4.142, 2.054, 15.183], [0.466, 3.497, 6.968], [2.461, 7.602, 8.92], [2.753, 1.27, 15.316], [6.526, 1.433, 5.877], [3.66, 8.787, 15.398], [8.234, 2.994, 7.631], [7.819, 9.728, 10.845], [9.153, 5.465, 6.901], [7.047, 7.061, 11.955], [4.696, 5.401, 13.93], [6.089, 9.77, 7.111], [6.596, -0.184, 11.704], [5.588, 0.712, 12.541], [8.081, 5.749, 9.219], [0.24, 9.753, 11.211], [5.052, 8.767, 16.247], [5.876, 3.805, 6.491], [9.591, 1.382, 13.672], [0.29, 8.637, 12.371], [6.217, 6.184, 10.86], [1.264, 3.598, 11.01], [10.291, 7.312, 8.214], [7.688, 7.738, 7.689], [4.943, 3.433, 7.802], [8.285, 3.545, 13.207], [8.811, 6.591, 8.022], [9.366, 3.856, 6.748], [3.839, 0.305, 6.447], [3.822, 6.362, 12.857], [5.399, 0.698, 6.843], [2.493, 2.69, 11.655], [10.382, 2.891, 11.584], [5.872, 7.906, 12.718], [3.77, 8.373, 11.095], [5.639, 1.468, 15.273], [6.862, 3.569, 12.43], [5.242, 8.067, 8.901], [7.305, 3.889, 10.919], [1.807, 1.939, 16.438], [3.756, 8.474, 9.472], [8.5, 3.417, 5.359], [6.584, 8.789, 8.278], [4.039, 0.597, 12.097], [3.712, 8.827, 13.765], [1.533, 9.385, 7.298], [3.312, 3.668, 7.592], [7.314, 9.8, 9.327], [5.768, 0.319, 14.12], [0.505, 9.265, 9.691], [5.182, 1.82, 8.034], [9.803, 2.862, 13.102], [6.027, 2.224, 12.376], [2.529, 1.186, 12.246], [1.046, 8.33, 8.477], [1.432, 0.322, 11.473], [8.746, 9.096, 22.956], [5.248, 0.031, 24.483], [8.73, 3.75, 20.851], [8.492, -0.291, 19.144], [7.109, 8.766, 18.669], [3.806, 5.764, 16.6], [8.65, 8.636, 20.792], [1.723, 6.466, 20.558], [10.429, 2.65, 20.357], [10.493, 4.963, 22.675], [1.741, 3.844, 22.96], [3.496, -0.292, 22.672], [3.494, 4.955, 22.665], [7.15, 5.981, 19.208], [10.496, -0.287, 22.664], [10.41, 3.939, 18.726], [5.296, 4.862, 19.232], [6.996, 6.431, 24.057], [1.744, 0.03, 24.484], [5.125, 8.883, 20.545], [7.526, 2.339, 17.075], [1.741, 2.472, 24.434], [0.973, 1.595, 18.949], [6.62, 0.826, 19.359], [5.24, 2.473, 24.438], [8.782, 5.189, 18.249], [3.493, 2.429, 22.478], [8.713, 3.866, 16.599], [7.17, 2.411, 20.435], [8.743, 5.283, 24.49], [6.772, 2.592, 15.201], [7.178, 3.497, 18.702], [8.726, 0.826, 17.461], [1.876, 9.017, 20.896], [10.494, 7.686, 22.477], [6.994, 7.684, 22.474], [6.747, 7.62, 20.34], [10.495, 6.433, 24.062], [5.245, 5.282, 24.479], [10.103, 6.644, 18.881], [10.496, 2.437, 22.476], [8.887, 6.443, 16.708], [3.496, 6.428, 24.053], [3.495, 7.681, 22.469], [10.496, 1.18, 24.058], [6.996, -0.288, 22.666], [6.996, 1.178, 24.062], [1.52, 10.242, 18.149], [8.923, 1.193, 20.451], [8.746, 0.03, 24.484], [1.745, 9.095, 22.956], [3.495, 1.178, 24.062], [0.251, 7.867, 20.339], [0.126, 6.615, 14.725], [8.744, 7.725, 24.43], [3.342, 7.501, 20.218], [5.244, 7.723, 24.427], [8.747, 2.472, 24.432], [5.244, 3.84, 22.959], [6.996, 4.959, 22.668], [8.745, 3.847, 22.962], [5.31, 6.264, 15.149], [0.475, 9.471, 16.522], [1.693, 3.423, 20.873], [1.747, 7.723, 24.428], [5.246, 9.094, 22.956], [5.43, 3.496, 20.768], [1.696, 3.394, 17.909], [1.747, 5.282, 24.486], [3.381, 0.409, 18.828], [6.99, 2.433, 22.481], [3.439, 3.758, 18.758], [9.253, 8.356, 13.791], [1.619, 5.532, 13.607], [2.108, 1.186, 13.839], [4.103, 6.538, 18.439], [2.132, 8.34, 18.478], [5.19, 4.455, 17.202], [2.767, 7.494, 15.798], [2.985, -0.272, 15.896], [5.253, 9.932, 18.278], [0.101, 3.936, 14.034], [5.913, 0.904, 16.764], [3.43, 4.682, 14.646], [1.838, 5.145, 16.886], [3.39, 1.652, 20.481], [8.881, 5.24, 14.826], [7.019, 8.35, 15.299], [0.617, 7.223, 16.843], [10.191, 0.256, 15.19]]}, "notes_on_the_results": {"known_limit": "Where our DFT code holds a lanthanide's 4f shell in the core, it uses pslibrary's PAW files with an added f projector. That projector was set by agreement with VASP, so a repeat in VASP isn't wholly independent. "}, "run_times": ["melt and quench of 2 cells with the learned potential PET-MAD, 64 runs (162 atoms): 2,277 to 5,205 s each on 4 vCPUs (AMD EPYC, Intel Xeon).", "r²SCAN relaxation in our DFT code, 122 runs (162 atoms): 187 to 1,549 s each on 16 vCPUs (AMD EPYC, Intel Xeon).", "HSE06 single point in our DFT code, 3 runs (162 atoms): 560 to 1,473 s each on 16 vCPUs (AMD EPYC, Intel Xeon)."]}